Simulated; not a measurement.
{"formula": "YCr2Al20", "space_group": "Fd-3m", "property": "surface energy and work function", "of": {"face": "(1 1 1)", "terminations": ["3 Al, with CrAl3 at 0.47 Å beneath it as cut", "Y, with 3 Al at 0.70 Å beneath it as cut"]}, "method": {"name": "r²SCAN on a slab", "program": "dft", "known_error": "In our r²SCAN tests on four faces of Fe and Ni, work functions were 0.25 to 1.0 eV too low, and Fe's mean surface energy matched measurement; other magnets' are untested."}, "notes": ["The slab was started in the crystal's magnetic order, and no other was tried at the face.", "The surface stress is rough: in our test on one face of a metal, it went from 0.8 to 1.9 N/m with the mesh and the thickness.", "The moments are sizes, for each element's outermost atoms, however deep those lie. Each is within a sphere whose radius is about 0.4 of its atom's shortest bond, so a change in that bond at the face changes the value by that alone.", "The cut breaks 33.6 Al–Al (2.69 to 3.08 Å), 13.5 Y–Al (3.11 to 3.19 Å) and 3.4 Cr–Al (2.54 Å) bonds per nm², for the two new faces together.", "The slab's two sides differ, so its energy and stress are their means, and any pair of numbers is in the order of the terminations.", "The slab is bare and stoichiometric. A learned potential (PET-OMat) chose its cut and starting positions, from which r²SCAN relaxed it, with its middle held. A reconstruction may have been missed, and no other thickness was tried.", "The remaining notes are on the crystal's structure and ground state.", "r²SCAN puts the magnetic metals Cr, Fe and Co too low in energy beside many of their compounds, so one that has been made can seem unstable, most of all where that element is among its competing phases.", "r²SCAN can give a metal moments that are too large, or that the real one lacks, and can choose the wrong order."], "structure": {"origin_choice": 2, "cell": {"a": 14.351}, "sites": [["Y", "8a", 0.125, 0.125, 0.125], ["Cr", "16d", 0.5, 0.5, 0.5], ["Al", "16c", 0, 0, 0], ["Al", "48f", 0.4885, 0.125, 0.125], ["Al", "96g", 0.0584, 0.0584, 0.3264]], "relaxed_in": "r²SCAN", "starting_structure": "a calculated one from the Materials Project", "slab": {"atoms": 92, "thickness_A": 16.6, "surface_cell": {"a": 10.15, "b": 10.15, "gamma": 120.0}}}, "values": {"mean_surface_energy_J_per_m2": 1.04, "work_function_eV": [4.39, 3.56], "mean_tensile_surface_stress_averaged_over_directions_N_per_m": 2.4, "outer_atoms_move_out_from_slab_middle_A": [{"Al": 0.08}, {"Y": -0.36}], "moment_within_spheres_of_topmost_atoms_μB": [{"Cr": 3.01}, {"Cr": 1.69}], "their_moment_within_spheres_in_the_crystal_μB": [{"Cr": 1.74}, {"Cr": 1.74}]}, "ground_state": {"method": "r²SCAN", "program": "dft", "energy_above_hull_meV_per_atom": 10, "magnetic_order": "ferromagnetic"}, "notes_on_the_results": {"notes": ["Another cut of this face gives 1.0 J/m², as the mean of its two sides."]}, "run_times": {"this_property": ["The learned potential PET-OMat, first guess at the structure, which DFT may not use (46 atoms): 7 s on 4 vCPUs (AMD EPYC).", "The learned potential PET-OMat, screening and relaxations of candidate slabs, 5 runs: from 9 s (at most 96 atoms) to 2.7 min (at most 200 atoms, 5 faces) on 16 vCPUs, summing to 7.0 min.", "r²SCAN relaxation in a fixed cell, 6 runs (spin-polarised, cell with vacuum, 5 steps): from 2.0 min (92 atoms, 16 k-points) to 8.4 min (138 atoms, 12 k-points) on 16 vCPUs (AMD EPYC), summing to 25 min.", "r²SCAN single point, 8 runs (spin-polarised): from 1.9 min (46 atoms, 288 k-points) to 6.2 min (138 atoms, 24 k-points, cell with vacuum) on 16 vCPUs (AMD EPYC), summing to 26 min.", "r²SCAN single point (138 atoms, 24 k-points, spin-polarised, cell with vacuum): 5.1 min on 32 vCPUs (AMD EPYC).", "Together these used 18 vCPU-hours.", "These runs were for 6 cuts of its faces together."]}}